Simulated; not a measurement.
{"formula": "Zn3MnF8", "space_group": "Cm", "property": "orbital make-up of the electronic states", "method": {"name": "r²SCAN+U (U = 1.7 eV on Mn), with Löwdin's projections of the states", "program": "our DFT code", "known_error": "In our tests on eleven compounds of Cr to Ni, VASP's U, which acts on other orbitals than our DFT code's, gave the d states 1 to 9 points more of the valence edge, in one made the lowest empty state another band's, and moved the d states' centre up by up to 0.4 eV and the anion's p down by up to 0.6 in the five where those were compared, while another choice of orbitals often changes a share by 10 to 60% of itself."}, "notes": ["Our DFT code projects the states on free atoms' orbitals, made orthogonal by Löwdin's method, and our own script averages over energy, so counts and shares are approximate.", "A shell's centre is the mean energy of the middle 80% of its filled states, over all its element's atoms, and its marks are the means around their 10% and 90% points. Its count includes its share of the bonds, so a formally empty shell has one too.", "What a shell has below the lowest energy that is counted, as in the 2s bands of N, O and F, is left out, so its count can be short.", "In our tests against measurement (in arXiv:1505.05245 and arXiv:2007.11150), r²SCAN put the d states of Zn and Cd 1.6 to 3.2 eV too high.", "Energies are from the valence-band top, and states are counted down to −12 eV, or −17 for Zn 3d. A shell may have gaps between its marks, so its centre is a mean and needn't be a level. Weight in a distant band can pull a mark far out, and the centre too.", "The U lowers the filled states of the shell that it acts on and raises the empty ones, so these figures depend on its size.", "The shares of the highest filled and the lowest empty state are means over any states that are degenerate with them. Those within 0.3 eV can differ, since a flatter band nearby can outweigh that state.", "The remaining notes are on the crystal's structure and ground state.", "In our tests on five chlorides and bromides, the gap in r²SCAN with a U was up to 1.5 eV too narrow. We have tested no fluoride, whose gap may be several eV too narrow.", "r²SCAN+U can choose the wrong magnetic order, or give one to a crystal that really has none."], "caution": "Some of these results are doubtful; see the notes after them.", "values": {"filled_shells": {"Zn 3d": {"electrons_per_atom": 10.0, "centre_eV": -4.32, "lower_mark_eV": -6.1, "upper_mark_eV": -2.3}, "Mn 3d": {"electrons_per_atom": 5.1, "centre_eV": -1.45, "lower_mark_eV": -4.9, "upper_mark_eV": -0.1}, "F 2p": {"electrons_per_atom": 5.8, "centre_eV": -4.08, "lower_mark_eV": -6.3, "upper_mark_eV": -2.1}}, "shares_within_0.3_eV_of_the_valence_band_top_percent": {"Mn 3d": 69, "F 2p": 27, "Zn 3d": 2, "the rest": 2}, "shares_within_0.3_eV_of_the_conduction_band_bottom_percent": {"F 2p": 3, "the rest": 97}, "shares_of_the_highest_filled_state_percent": {"Mn 3d": 65, "F 2p": 30, "Zn 3d": 3, "the rest": 2}, "shares_of_the_lowest_empty_state_percent": {"F 2p": 1, "the rest": 98}}, "structure": {"cell": {"a": 12.852, "b": 3.978, "c": 6.709, "beta": 104.51}, "sites": [["Zn", "2a", 0, 0, 0], ["Zn", "2a", 0.1059, 0, 0.5871], ["Zn", "2a", 0.2987, 0, 0.985], ["Mn", "2a", 0.4053, 0, 0.569], ["F", "2a", 0.0502, 0, 0.2924], ["F", "2a", 0.1366, 0, 0.9122], ["F", "2a", 0.264, 0, 0.6688], ["F", "2a", 0.3263, 0, 0.2761], ["F", "2a", 0.464, 0, 0.9376], ["F", "2a", 0.5753, 0, 0.5931], ["F", "2a", 0.8373, 0, 0.9783], ["F", "2a", 0.9462, 0, 0.6495]], "relaxed_in": "r²SCAN+U (U = 1.7 eV on Mn)", "starting_structure": "a calculated one from the Alexandria database"}, "ground_state": {"method": "r²SCAN+U", "program": "our DFT code", "energy_above_hull_meV_per_atom": 69, "magnetic_order": "antiferromagnetic"}, "notes_on_the_results": {"notes": ["The rest of the states lies in shells that aren't named, such as most elements' outer s, or in no orbital, as between the atoms. At the conduction-band bottom it is so large that the named shells are a poor description. Most metals' empty p shells aren't projected on, so their neighbours' counts and shares take in part of that weight."]}, "run_times": {"this_property": ["Our DFT code, r²SCAN+U single point with density of states (24 atoms, 4×4×4 k-mesh, 648-point k-mesh for the density of states, spin-polarised): 11 min on 16 vCPUs (AMD EPYC)."]}}